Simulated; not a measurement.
{"material": "amorphous Ga₀.₆Hf₀.₄O₁.₂₄N₀.₃₁ on GaN", "family": "amorphous insulators on GaN and silicon carbide", "design": {"channel": "GaN", "host": "Ga", "guest": "Hf", "share": 0.4, "nitrogen": 0.2}, "what": "one cell of amorphous Ga₀.₆Hf₀.₄O₁.₂₄N₀.₃₁", "formula": "Ga27Hf18N13O57", "method": "Quenched from the melt with the learned potential PET-MAD, which also gave the vibrations, and relaxed with its cell in r²SCAN (our DFT code). The gap with vibrations is from one snapshot, so its difference from the gap at rest is noisy. A gap is at Γ. It passes over one filled level for every 20 anions, and up to as many empty ones that are spread over fewer than ten atoms. The optical permittivity is from r²SCAN in VASP.", "check_against_measurements": {"summary": "Barriers for holes were compared with 18 photoemission values from three groups, mostly of simple oxides on GaN. A change of insulator within one group's values was 0.63 eV off, against 1.03 eV for predicting no change, but among the metal oxides alone it was hardly better than predicting no change. Barriers for electrons failed the same check (1.6 eV off, no better than no change), and oxynitrides, the interface's own dipole and the other properties are unchecked.", "properties": {"barrier for holes": {"bar": "missed, with an error in a change of 0.63 eV, where 0.5 was allowed and predicting no change gives 1.03", "least_change_taken_as_resolved": "0.65 eV"}}, "failed": {"barrier for electrons": "an error in a change of 1.63 eV, against a bar of 0.50 and 1.60 for predicting no change"}}, "known_limit": "Against 12 measured cases on GaN and SiC, ten of this method's conduction edges were within about 0.8 eV, as often high as low. MgO's was about 3 eV too low, and that of an oxide of Al and Ti 1.5 eV too high. So a change in the barrier for electrons between insulators was no better than predicting none.", "caveats": ["By our own rule, a cell is partly crystallised if its cations' strongest Bragg peak is over half a perfect crystal's. Glassy ones have 0.15 to 0.4 of it, and some lie between.", "The hybrid's gaps of these glasses can miss those of real films by about 2 eV either way. Silica's is 9.9 eV against a measured 8.9 (Afanas'ev and Stesmans, 2000), and MgO's barriers on GaN are 2.3 eV for holes and 0.1 for electrons, against a measured 1.2 and 2.8 (Supardan and colleagues, 2019)."], "quench_ps": 14.1, "partly_crystallised": false, "density_g_cm3": 6.718, "optical_permittivity_zz": 3.958, "gap_ev": {"r2scan": 3.167, "hse06": 4.174, "dielectric_dependent_pbe0": 4.936, "dielectric_dependent_pbe0_with_vibrations": 4.671}, "cations": {"Ga": {"anions_around": 4.074, "median_bond_angstrom": 1.897}, "Hf": {"anions_around": 6.167, "median_bond_angstrom": 2.118}}, "largest_force_left_ev_angstrom": 0.029, "structure_from_learned_potential": {"lattice_angstrom": [[11.562, 0.0, 0.0], [0.0, 11.562, 0.0], [0.0, 0.0, 11.562]], "sites_fractional": [["Hf", 0.4058, 0.2674, 0.269], ["Ga", 0.611, 0.7283, 0.4659], ["Ga", 0.8602, 0.1723, 0.3147], ["Ga", 0.6674, 0.1755, 0.4475], ["Ga", 0.4368, 0.0874, 0.5195], ["O", 0.1964, 0.0991, 0.0097], ["O", 0.4653, 0.5359, 0.042], ["N", 0.506, 0.0559, 0.6625], ["Ga", 0.6063, 0.4868, 0.1201], ["O", 0.9327, 0.4184, 0.6245], ["O", 0.857, 0.4936, 0.8386], ["O", 0.6022, 0.0246, 0.44], ["Ga", 0.166, 0.2115, 0.6116], ["O", 0.7002, 0.4639, 0.693], ["O", 0.5155, 0.7578, 0.022], ["O", 0.117, 0.738, 0.1863], ["O", 0.8064, 0.9071, 0.6468], ["O", 0.8273, 0.0949, 0.4508], ["O", 0.0626, 0.2602, 0.1845], ["Ga", 0.8208, 0.6307, 0.4188], ["O", 0.2221, 0.5286, 0.0562], ["Hf", 0.1006, 0.9903, 0.894], ["Ga", 0.7127, 0.152, 0.9074], ["Ga", 0.4127, 0.3836, 0.032], ["O", 0.9873, 0.9705, 0.7564], ["O", 0.9481, 0.2888, 0.3835], ["Hf", 0.9519, 0.2406, 0.0409], ["N", 0.5379, 0.3381, 0.1388], ["O", 0.7347, 0.7559, 0.3816], ["Ga", 0.0879, 0.4365, 0.6631], ["O", 0.8554, 0.3669, 0.0985], ["Hf", 0.8589, 0.8804, 0.8443], ["Ga", 0.1935, 0.1765, 0.1511], ["O", 0.1258, 0.4927, 0.2972], ["O", 0.9657, 0.692, 0.4366], ["N", 0.3499, 0.9883, 0.4205], ["N", 0.7173, 0.2993, 0.5429], ["Hf", 0.3318, 0.8187, 0.4875], ["O", 0.3998, 0.166, 0.8415], ["Hf", 0.5044, 0.966, 0.3176], ["O", 0.1465, 0.3601, 0.5229], ["Ga", 0.4658, 0.5456, 0.3554], ["O", 0.7007, 0.5519, 0.0153], ["Ga", 0.6168, 0.4277, 0.561], ["Ga", 0.8548, 0.373, 0.4856], ["N", 0.6443, 0.0876, 0.0369], ["O", 0.9329, 0.8513, 0.1897], ["O", 0.5581, 0.7911, 0.6096], ["N", 0.1256, 0.5557, 0.7756], ["Hf", 0.0462, 0.8343, 0.3356], ["Ga", 0.2023, 0.0635, 0.3951], ["O", 0.841, 0.248, 0.8959], ["O", 0.4811, 0.7966, 0.3904], ["O", 0.7994, 0.4842, 0.3911], ["O", 0.312, 0.2841, 0.1084], ["O", 0.1984, 0.7787, 0.4009], ["Ga", 0.996, 0.7472, 0.0781], ["Hf", 0.6147, 0.9133, 0.9982], ["O", 0.9786, 0.9046, 0.4873], ["O", 0.0871, 0.2999, 0.9539], ["O", 0.6471, 0.2499, 0.7973], ["O", 0.241, 0.8844, 0.858], ["O", 0.9, 0.7169, 0.7787], ["N", 0.2413, 0.2007, 0.3125], ["N", 0.4799, 0.3577, 0.6439], ["Hf", 0.2305, 0.7474, 0.7399], ["O", 0.6935, 0.7879, 0.819], ["O", 0.9576, 0.0566, 0.9811], ["Ga", 0.3844, 0.3337, 0.5125], ["Ga", 0.511, 0.2088, 0.727], ["Ga", 0.2311, 0.5199, 0.8997], ["N", 0.3435, 0.3942, 0.8811], ["O", 0.7033, 0.2117, 0.2914], ["O", 0.1977, 0.0943, 0.7802], ["O", 0.4918, 0.2204, 0.4344], ["O", 0.3326, 0.6762, 0.6101], ["O", 0.3166, 0.657, 0.869], ["Ga", 0.6176, 0.1919, 0.1542], ["Hf", 0.2139, 0.6001, 0.2039], ["Ga", 0.485, 0.6445, 0.641], ["Hf", 0.811, 0.3263, 0.7362], ["O", 0.8817, 0.1163, 0.1722], ["N", 0.5475, 0.5734, 0.5012], ["O", 0.1068, 0.9882, 0.2967], ["Hf", 0.7418, 0.6163, 0.7619], ["O", 0.7878, 0.6584, 0.5971], ["N", 0.3745, 0.414, 0.3698], ["O", 0.3102, 0.8918, 0.6489], ["O", 0.5061, 0.9233, 0.8512], ["O", 0.5668, 0.8769, 0.1801], ["O", 0.8968, 0.1909, 0.6707], ["O", 0.0891, 0.7598, 0.6537], ["Ga", 0.4676, 0.6467, 0.9239], ["Ga", 0.8487, 0.5021, 0.0227], ["Ga", 0.5096, 0.7193, 0.1797], ["Hf", 0.932, 0.7722, 0.592], ["N", 0.9683, 0.6069, 0.014], ["O", 0.7274, 0.0086, 0.8306], ["O", 0.3172, 0.1955, 0.5685], ["O", 0.5854, 0.5898, 0.2459], ["N", 0.5368, 0.589, 0.7861], ["O", 0.0129, 0.8433, 0.9472], ["O", 0.156, 0.307, 0.736], ["Ga", 0.4564, 0.4449, 0.7769], ["Ga", 0.8845, 0.975, 0.1029], ["O", 0.3753, 0.6509, 0.2534], ["O", 0.0958, 0.1008, 0.5253], ["Ga", 0.9896, 0.5976, 0.8553], ["Hf", 0.1132, 0.3347, 0.3451], ["Hf", 0.9283, 0.048, 0.587], ["Hf", 0.2311, 0.2401, 0.8834], ["Hf", 0.6288, 0.9212, 0.708], ["Hf", 0.3616, 0.0016, 0.7811], ["O", 0.7856, 0.8803, 0.0126], ["O", 0.4843, 0.1121, 0.2257]]}, "structure_after_r2scan": {"lattice_angstrom": [[11.687, -0.192, 0.013], [-0.192, 11.636, 0.209], [0.013, 0.209, 11.255]], "sites_fractional": [["Hf", 0.3993, 0.2654, 0.2552], ["Ga", 0.6109, 0.732, 0.4578], ["Ga", 0.8598, 0.182, 0.3077], ["Ga", 0.6694, 0.184, 0.4459], ["Ga", 0.4427, 0.0892, 0.5178], ["O", 0.19, 0.0848, 0.0232], ["O", 0.465, 0.5386, 0.0393], ["N", 0.5092, 0.0599, 0.6647], ["Ga", 0.6058, 0.4974, 0.1114], ["O", 0.937, 0.4231, 0.6194], ["O", 0.8622, 0.4874, 0.8387], ["O", 0.6043, 0.03, 0.4406], ["Ga", 0.1736, 0.203, 0.6322], ["O", 0.6999, 0.4662, 0.6963], ["O", 0.5164, 0.7592, 0.0216], ["O", 0.118, 0.7345, 0.1908], ["O", 0.8048, 0.9112, 0.645], ["O", 0.825, 0.1018, 0.4495], ["O", 0.0509, 0.2307, 0.1983], ["Ga", 0.8178, 0.6396, 0.4242], ["O", 0.2212, 0.5276, 0.0577], ["Hf", 0.0984, 0.9866, 0.8956], ["Ga", 0.7145, 0.1492, 0.9048], ["Ga", 0.4177, 0.3854, 0.026], ["O", 0.9831, 0.9726, 0.7556], ["O", 0.9453, 0.2976, 0.3814], ["Hf", 0.9514, 0.2325, 0.0413], ["N", 0.543, 0.3438, 0.1301], ["O", 0.7368, 0.7633, 0.3756], ["Ga", 0.0921, 0.4302, 0.6644], ["O", 0.8566, 0.3558, 0.0995], ["Hf", 0.8543, 0.8786, 0.8469], ["Ga", 0.1661, 0.1263, 0.1797], ["O", 0.1239, 0.4843, 0.2983], ["O", 0.9652, 0.7002, 0.439], ["N", 0.356, 0.9895, 0.4193], ["N", 0.7193, 0.3075, 0.5415], ["Hf", 0.3386, 0.8185, 0.4855], ["O", 0.3997, 0.164, 0.8464], ["Hf", 0.5088, 0.9739, 0.3135], ["O", 0.1497, 0.352, 0.5263], ["Ga", 0.4652, 0.5424, 0.3512], ["O", 0.7071, 0.5493, 0.9956], ["Ga", 0.6182, 0.4311, 0.5605], ["Ga", 0.8562, 0.3833, 0.4778], ["N", 0.6401, 0.0883, 0.038], ["O", 0.9388, 0.8469, 0.1937], ["O", 0.5544, 0.7959, 0.6019], ["N", 0.1258, 0.5545, 0.7736], ["Hf", 0.0507, 0.8359, 0.3384], ["Ga", 0.211, 0.0651, 0.4123], ["O", 0.8445, 0.2437, 0.8929], ["O", 0.4825, 0.7998, 0.3808], ["O", 0.7986, 0.4966, 0.3849], ["O", 0.3133, 0.2759, 0.0901], ["O", 0.1996, 0.7856, 0.4064], ["Ga", 0.9954, 0.7398, 0.0827], ["Hf", 0.6145, 0.9166, 0.9957], ["O", 0.9808, 0.9126, 0.483], ["O", 0.09, 0.2957, 0.9635], ["O", 0.65, 0.2495, 0.7949], ["O", 0.2365, 0.8841, 0.8601], ["O", 0.8933, 0.7162, 0.7859], ["N", 0.2419, 0.1988, 0.3141], ["N", 0.4808, 0.3571, 0.6413], ["Hf", 0.2285, 0.7494, 0.7402], ["O", 0.6894, 0.7879, 0.818], ["O", 0.9579, 0.0515, 0.9833], ["Ga", 0.3868, 0.3275, 0.5067], ["Ga", 0.5118, 0.2102, 0.7297], ["Ga", 0.231, 0.5179, 0.898], ["N", 0.3412, 0.3982, 0.8775], ["O", 0.7059, 0.2225, 0.2863], ["O", 0.1985, 0.0974, 0.7841], ["O", 0.4946, 0.2241, 0.4297], ["O", 0.332, 0.6771, 0.6106], ["O", 0.3159, 0.6606, 0.8697], ["Ga", 0.6191, 0.2003, 0.1482], ["Hf", 0.2128, 0.5976, 0.2052], ["Ga", 0.4841, 0.6469, 0.6368], ["Hf", 0.8133, 0.3282, 0.7309], ["O", 0.8657, 0.1062, 0.172], ["N", 0.5465, 0.5764, 0.4978], ["O", 0.1252, 0.995, 0.2874], ["Hf", 0.7362, 0.6111, 0.7765], ["O", 0.7854, 0.6637, 0.5996], ["N", 0.3737, 0.4098, 0.3599], ["O", 0.3143, 0.8918, 0.6486], ["O", 0.5026, 0.9197, 0.8492], ["O", 0.566, 0.8831, 0.1774], ["O", 0.8972, 0.1942, 0.6669], ["O", 0.0836, 0.7658, 0.6613], ["Ga", 0.4655, 0.6522, 0.9202], ["Ga", 0.8518, 0.4921, 0.0203], ["Ga", 0.5073, 0.7263, 0.1844], ["Hf", 0.9291, 0.7793, 0.5959], ["N", 0.9709, 0.601, 0.0175], ["O", 0.7236, 0.0055, 0.8322], ["O", 0.3178, 0.1878, 0.5682], ["O", 0.5855, 0.5953, 0.2401], ["N", 0.535, 0.5901, 0.7846], ["O", 0.0074, 0.8401, 0.9491], ["O", 0.1617, 0.3077, 0.7471], ["Ga", 0.4542, 0.4462, 0.7709], ["Ga", 0.8805, 0.9678, 0.1081], ["O", 0.3735, 0.6507, 0.2545], ["O", 0.0986, 0.1033, 0.5308], ["Ga", 0.9915, 0.597, 0.8525], ["Hf", 0.1146, 0.3263, 0.3499], ["Hf", 0.9272, 0.0541, 0.5852], ["Hf", 0.2364, 0.2379, 0.9069], ["Hf", 0.628, 0.9218, 0.7026], ["Hf", 0.3628, 0.0013, 0.7846], ["O", 0.7817, 0.8767, 0.0184], ["O", 0.4825, 0.1178, 0.2207]]}, "run_times": ["r²SCAN and HSE06 on the channel's crystal in our DFT code (4 atoms): 11 s on 16 vCPUs (Intel Xeon).", "melt, quench and vibrations of the glass with PET-MAD, 6 runs (115 atoms): 1,397 to 2,280 s each on 4 vCPUs (AMD EPYC, Intel Xeon).", "r²SCAN relaxation of the glass in our DFT code, 6 runs (115 atoms): 350 to 626 s each on 16 vCPUs (Intel Xeon).", "levels of the glass in our DFT code, once with HSE06 and twice with dielectric-dependent PBE0, 6 runs (115 atoms): 727 to 950 s each on 16 vCPUs (Intel Xeon).", "melt and quench of the insulator on the channel with PET-MAD, 10 runs (296 atoms): 914 to 2,823 s each on 16 vCPUs (AMD EPYC, Intel Xeon).", "r²SCAN relaxation of the stack in our DFT code, 10 runs (386 atoms): 538 to 1,418 s each on 16 vCPUs (Intel Xeon)."]}